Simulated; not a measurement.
{"formula": "RbHg(HF2)F4", "space_group": "P-1", "property": "Bader charges", "method": {"name": "r²SCAN, with Bader's analysis of the density", "program": "our DFT code", "known_error": "In our tests on over 100 crystals, our DFT code's and VASP's mean charges of an element differed by 0.01 e in the median, and by about 0.3 e at most, in perchlorates, where our DFT code's match a calculation with all the electrons."}, "notes": ["Sites are numbered by element in the order of the structure's list, and are given only where an element's atoms differ by 0.05 e or more.", "A Bader charge is not an oxidation state: in a salt it's usually smaller, and in an alloy it also counts how the atoms share the space.", "Our own script averages the atoms' charges, and gives any maximum of the density on a bond between two like atoms of a non-metal or metalloid to those atoms.", "The values leave out spin–orbit coupling.", "The remaining notes are on the crystal's structure and ground state.", "The gap of a halide in r²SCAN is typically 25 to 35% too narrow, by our tests."], "caution": "The crystal's structure or ground state is in some doubt; see the notes after the results.", "values": {"mean_charges_e": {"Rb": 0.94, "Hg": 1.92, "H": 0.73, "F": -0.6}, "charges_of_unlike_sites_e": {"F1": -0.51, "F2": -0.5, "F3": -0.78}, "mean_basin_volumes_Å3": {"Rb": 25.7, "Hg": 14.4, "H": 0.8, "F": 15.3}}, "structure": {"cell": {"a": 4.769, "b": 4.726, "c": 6.023, "alpha": 89.83, "beta": 97.23, "gamma": 99.82}, "sites": [["Rb", "1a", 0, 0, 0], ["Hg", "1h", 0.5, 0.5, 0.5], ["H", "1e", 0.5, 0.5, 0], ["F", "2i", 0.1544, 0.5499, 0.3121], ["F", "2i", 0.3026, 0.1364, 0.589], ["F", "2i", 0.4234, 0.6669, 0.8817]], "relaxed_in": "r²SCAN", "starting_structure": "a calculated one from the Alexandria database"}, "ground_state": {"method": "r²SCAN", "program": "our DFT code", "energy_above_hull_meV_per_atom": 0, "magnetic_order": "none"}, "notes_on_the_results": {"notes": ["The remaining notes are on the crystal's structure and ground state.", "The crystal's relaxation moved far from the starting structure."]}, "run_times": {"this_property": ["Our DFT code, r²SCAN single point with Bader charges (9 atoms, 288 k-points): 10 s on 16 vCPUs (Intel Xeon)."]}}